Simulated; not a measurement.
{"formula": "OsCl4F2", "space_group": "P-1", "property": "orbital make-up of the electronic states", "method": {"name": "r²SCAN+rVV10, with Löwdin's projections of the states", "program": "our DFT code", "known_error": "In our tests on 61 crystals, our DFT code and VASP agreed within 0.05 eV on a centre and 1 point on a share nine times in ten, but another choice of orbitals often changes a share by 10 to 60% of itself, and typically moves a centre by 0.1 eV, or by 0.3 for an early metal's d and 0.7 for a metal's p."}, "notes": ["Our DFT code projects the states on free atoms' orbitals, made orthogonal by Löwdin's method, and our own script averages over energy, so counts and shares are approximate.", "A shell's centre is the mean energy of the middle 80% of its filled states, over all its element's atoms, and its marks are the means around their 10% and 90% points. Its count includes its share of the bonds, so a formally empty shell has one too.", "What a shell has below the lowest energy that is counted, as in the 2s bands of N, O and F, is left out, so its count can be short.", "Energies are from the Fermi level, and states are counted down to −12 eV. A shell may have gaps between its marks, so its centre is a mean and needn't be a level. Weight in a distant band can pull a mark far out, and the centre too.", "Densities of states are of both spins, and are converged to about 5%, except beside narrow peaks and in dips. Those at the Fermi level are averaged over about 0.1 eV, so beside a steep edge they take in its tail.", "The rest of the states lies in shells that aren't named, such as most elements' outer s, or in no orbital, as between the atoms. Most metals' empty p shells aren't projected on, so their neighbours' counts and shares take in part of that weight.", "These states are calculated without spin–orbit coupling, which would split Os 5d.", "The remaining notes are on the crystal's structure and ground state.", "The crystal's molecules are separate and have unpaired electrons, so the run could miss a gap that needs those to stay on their own molecules, or the molecules to distort or pair up.", "Without a U, r²SCAN+rVV10 can turn an insulating oxide or halide with moments into a metal.", "The magnetic orders were compared without spin–orbit coupling, which is strong on Os, and can change which is lowest.", "r²SCAN+rVV10 can give a metal moments that are too large, or that the real one lacks, and can choose the wrong order."], "values": {"filled_shells": {"Os 5d": {"electrons_per_atom": 5.4, "centre_eV": -4.58, "lower_mark_eV": -6.5, "upper_mark_eV": -0.6}, "Cl 3p": {"electrons_per_atom": 5.2, "centre_eV": -2.46, "lower_mark_eV": -5.3, "upper_mark_eV": -0.8}, "F 2p": {"electrons_per_atom": 5.4, "centre_eV": -4.29, "lower_mark_eV": -6.6, "upper_mark_eV": -1.9}}, "states_at_the_fermi_level_per_eV_per_atom": 0.35, "mean_states_per_eV_per_atom_in_ranges_from_the_fermi_level": {"−1.5 to 0 eV": 0.73, "−0.3 to 0 eV": 0.45, "0 to 0.3 eV": 0.35, "0 to 1.5 eV": 0.38}, "shares_at_the_fermi_level_percent": {"Cl 3p": 55, "Os 5d": 34, "F 2p": 10, "the rest": 1}, "states_at_the_fermi_level_per_eV_per_atom_of_its_element": {"Os 5d": 0.84, "Cl 3p": 0.34, "F 2p": 0.13}}, "structure": {"cell": {"a": 5.081, "b": 6.013, "c": 5.795, "alpha": 116.51, "beta": 113.32, "gamma": 92.14}, "sites": [["Os", "1a", 0, 0, 0], ["Cl", "2i", 0.1559, 0.6344, 0.8728], ["Cl", "2i", 0.4338, 0.2099, 0.4155], ["F", "2i", 0.1649, 0.0963, 0.8104]], "relaxed_in": "r²SCAN+rVV10", "starting_structure": "a calculated one from the Alexandria database"}, "ground_state": {"method": "r²SCAN+rVV10", "program": "our DFT code", "energy_above_hull_meV_per_atom": 19, "magnetic_order": "ferromagnetic"}, "notes_on_the_results": {"notes": ["Within 1.5 eV of the Fermi level the density of states, per eV and atom and averaged over about 0.1 eV, is highest (1.43) at −1.40 eV. Within 1.5 eV of the Fermi level it is lowest (0.14) at the upper end of that range."]}, "run_times": {"this_property": ["Our DFT code, r²SCAN+rVV10 single point with density of states (7 atoms, 448 k-points, 2,730-point k-mesh for the density of states, spin-polarised): 2.2 min on 16 vCPUs (Intel Xeon)."]}}